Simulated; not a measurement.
{"formula": "Ba2AuIn", "space_group": "P2_1/m", "property": "Mössbauer parameters", "of": {"nucleus": "197Au"}, "method": {"name": "r²SCAN", "program": "dft", "known_error": "Those of linear gold(I) were 11 to 38% too small, and those of square-planar gold(III) up to 1.9 mm/s off, most of all where the measured one is near zero."}, "notes": ["Spin–orbit coupling is left out, which can move the gradients at and beside Au and In. In our tests it moved some heavy elements' by next to nothing, and Bi's in Bi₂Se₃ by over half.", "The line was fitted to shifts from −1.47 to +2.45 mm/s, so one outside that range may be further off."], "structure": {"cell": {"a": 6.37, "b": 5.079, "c": 9.548, "beta": 103.32}, "sites": [["Ba", "2e", 0.2148, 0.25, 0.4396], ["Ba", "2e", 0.7219, 0.25, 0.9195], ["Au", "2e", 0.1677, 0.25, 0.7826], ["In", "2e", 0.6663, 0.25, 0.2722]], "relaxed_in": "r²SCAN", "starting_structure": "a calculated one from the Alexandria database"}, "values": {"sites": {"Au": {"isomer_shift_mm_per_s": null, "quadrupole_splitting_mm_per_s": -4.5, "Vzz_1e21_V_per_m2": -42.1, "asymmetry": 0.22, "Vzz_axis": "along b"}}}, "ground_state": {"method": "r²SCAN", "program": "dft", "energy_above_hull_meV_per_atom": 61, "magnetic_order": "none"}, "notes_on_the_results": {"notes": ["The parameters are for atoms at rest. Velocities are for the γ ray of 77.3 keV. The splitting has the sign of eQVzz, for the ground level's tabulated quadrupole moment Q of +547 mb (Stone, IAEA, INDC(NDS)-0833, 2021).", "At Au the isomer shift comes out as +5.50 mm/s.", "By Löwdin's projections in the DFT code, Au's d orbitals hold 9.69 electrons, and dxy + dx²−y² − (dxz + dyz)/2 − dz² is +0.04, with z along the axis of Vzz. These counts move charge from anions to cations, so they compare only between sites with like neighbours, and to about 0.03 electron. A positive imbalance makes Vzz more positive, but uneven p orbitals, which aren't counted, often outweigh it.", "The isomer shift is against a source in Pt, from the density at the nucleus by a straight line that is fitted to the measured shifts of 12 sites. It misses those by nearly a fifth of their range, so the shift isn't given as a value."]}, "run_times": {"this_property": ["r²SCAN single point with electric field gradients (8 atoms, 1,386 k-points): 40 s on 16 vCPUs (Intel Xeon).", "r²SCAN single point with electric field gradients on a coarser k-mesh as a check (8 atoms, 630 k-points): 51 s on 4 vCPUs (Intel Xeon).", "r²SCAN single point (8 atoms, 280 k-points): 24 s on 16 vCPUs (Intel Xeon).", "Together these used 20 vCPU-minutes."]}}